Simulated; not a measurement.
{"stack_from_the_bottom_up": "Mo(001) | about 3 O atoms per nm² | Mo(001)", "subject": "The electrical resistance and the adhesion of a join that holds foreign atoms, such as an etch, a precursor or the air leaves, as at the floor of a via in a chip's wiring.", "series": ["Conductors on both sides of about 3 O atoms per nm² (what changes is the conductor)", "O between two crystals of Mo(001) (what changes is its amount)"], "method": {"structure": "Plane-wave PAW r²SCAN in our DFT code, at 0 K, with a smooth cutoff centred on 540 eV and no spin–orbit coupling. The slab has 85 atoms and 60 Å², with vacuum beyond it and a dipole correction. Its crystals share one plane lattice, at which each bulk was relaxed along the normal. Each lead's outer planes keep that bulk's spacing, and the upper ones move as one block. The rest was relaxed with 12 k-points in the plane and 0.2 eV of Gaussian smearing, with spin. The candidate forms were ranked without spin, and only the lowest few were tried with it.", "search": "The learned potentials PET-MAD-XS and PET-MAD proposed forms, in 945 relaxations and short anneals. Those varied each crystal's translation and twin, the foreign atoms' places, and the number of each lead's atoms at its face (by whole formula units), which come from or go to its bulk. 4 of 4 independent searches ended within 0.01 J/m² of PET-MAD's lowest. r²SCAN relaxed 13 forms, and the lowest that kept both leads' crystals whole is given, whose start PET-MAD had put 0.04 J/m² over its own. The faces, their orientation and the repeat were chosen, and the foreign atoms were kept at the join and from forming a gas's molecules, so their loss wasn't tried.", "resistance": "Landauer transmission at zero bias between two semi-infinite perfect crystals, from plane-wave PAW DFT in our DFT code, in r²SCAN, PBEsol and LAK (the meta-GGA of Lebeda, Aschebrock and Kümmel), all on one structure. The junction's potential comes from a slab of 169 atoms, with about 15 Å or more of each crystal, k-points that span 38 Å or more, a Gaussian smearing of 0.1 eV and no search for lower electronic states. Each crystal's potential comes from a bulk run of its own. The plane waves fade out smoothly around 540 eV in r²SCAN, 510 eV in PBEsol and 570 eV in LAK. The conductance per area, G, is averaged over the electrons' energies at 300 K, with the atoms at rest, and is summed over 86 inequivalent k-points in r²SCAN, on a fixed mesh of 14×12. With G₁ and G₂ the perfect crystals' ballistic conductances, the specific resistance is 1/G − (1/G₁ + 1/G₂)/2, a formula that takes the arriving electrons' directions to be randomised. 1 fΩ m² is 10⁻¹⁵ Ω m².", "adhesion": "The work of separation is the least that was found for a cut at the join, with the foreign atoms free to take any place on either face, so a fast crack may need more. The leads' atoms only relax after each such move, though that can rebuild a face. None comes from or goes to the bulk on parting, so the faces keep any vacancies of the join. The potentials relaxed 1,055 partings, and r²SCAN their best 6. Those came from two independent searches, whose works agreed within 0.01 J/m². They tried other places for the foreign atoms only in cuts that ran among them or within about a plane of the nearest, though then from any depth, and only relaxed the other cuts. Each half keeps the stack's plane lattice, and was shaken and relaxed by r²SCAN, with no other search for reconstructions. The energies are single points with 30 k-points and 0.15 eV of smearing, extrapolated to none, each with a search for lower electronic states, which tries other magnetic orders in r²SCAN only. PBEsol and RPBE use r²SCAN's structures, scaled evenly to their own mean volume of the two leads."}, "checks_and_errors": {"resistance": "This method missed its lab check. On sharp joins of 27 pairs of elemental metals, the main method differed from the resistances measured in cold, mostly sputtered multilayers by a factor of 1.8 on average, with 16 too high, and several off by over threefold. A magnet counted by a quarter of the sum of its two spins' resistances. Without the 4 pairs that mix most in those samples the mean factor was 1.6. Where two pairs' measurements differ by over 75%, it ordered them rightly 83% of the time. Through a layer of h-BN it was many orders of magnitude under the one measurement, whose transferred sheet may not have been in clean contact. We found no usable measurement for a conducting liner, a residue or a compound's join. As a second code, SIESTA with TBtrans repeated 88 of our smaller junctions in PBEsol, on the same structures and by the same formula. Of those, 53 had a liner or residue, and 81 were drawn at random. It gave no result on 2 more. It hadn't finished 2 more. Our DFT code's whole resistance differed from SIESTA's by a median 1.9%, and by at most 17%.", "adhesion": "Works of adhesion missed our lab check, on 12 similar pairs, nearly all with Cu. Clean cells at 0 K differed from the measurements, most of which were made hot, by 99% of their size on average (10 too high).", "our_tests_of_these_stacks": "In 12 stacks, longer leads with refined k-points moved the resistance by under 4%, but by 9% through graphene. In eight, denser k-points moved the work by under 1%. The structure is far less sure. Nearly tied forms have differed twofold in resistance. In ten such joins a repeat of 1.6 to 2 times the area, with nearly the same amount, changed the resistance by a median 11% and by up to 33%. It changed the work by a median 11% and by up to 43%, except that the weakest join's doubled. Those changes include any misses of the searches. In 12 drawn at random, a search of twice the effort from another seed ended over 0.01 J/m² lower twice and higher twice, by up to 0.09 J/m² (about 4% of a typical work). ", "limits": "A join with foreign atoms is in the lowest form that was found with the conductors' faces free to rearrange, and not as a process would leave it. Leads of one conductor are aligned or twinned, so their clean join has no ordinary grain boundary and little or no resistance, whereas two conductors' has its own. The repeat is too small for wide islands. Semilocal functionals can make an oxide or a halide conduct too well."}, "layers_in_r²SCAN": {"lower Mo": {"crystal": "bcc", "surface_cells": 6, "principal_strains_in_the_plane_percent": [0.0, 0.0], "strain_along_the_normal_percent": 0.0}, "O": {"atoms": {"O": 2}, "atoms_per_nm2": 3.4, "range_of_their_heights_A": 2.61}, "upper Mo": {"crystal": "bcc", "surface_cells": 6, "principal_strains_in_the_plane_percent": [0.0, 0.0], "strain_along_the_normal_percent": 0.0, "least_angle_between_its_closest_rows_and_those_of_the_crystal_below_deg": 0}, "the_conductor's_atoms_at_the_join_beyond_two_perfect_faces": -1}, "resistance": {"by_method": {"r²SCAN": {"specific_resistance_fOhm_m2": 0.346, "conductance_per_fOhm_m2": 0.8694, "perfect_crystal's_ballistic_conductance_per_fOhm_m2": 1.24, "percent_of_channels_reflected": 30.1, "change_in_the_resistance_on_every_other_k_point_percent": -4.5}, "PBEsol": {"specific_resistance_fOhm_m2": 0.327, "conductance_per_fOhm_m2": 0.8996, "perfect_crystal's_ballistic_conductance_per_fOhm_m2": 1.27, "percent_of_channels_reflected": 29.4, "change_in_the_resistance_on_every_other_k_point_percent": -3.2}, "LAK": {"specific_resistance_fOhm_m2": 0.377, "conductance_per_fOhm_m2": 0.8298, "perfect_crystal's_ballistic_conductance_per_fOhm_m2": 1.21, "percent_of_channels_reflected": 31.3, "change_in_the_resistance_on_every_other_k_point_percent": -2.4}}, "range_across_methods_as_percent_of_their_mean": 14.3, "what_it_adds_to_a_via_of_10_by_10_nm_in_r²SCAN_ohm": 3.46}, "adhesion": {"the weakest cut": {"work_of_separation_J_m2": {"r²SCAN": 5.22, "PBEsol": 5.49, "RPBE": 4.39}, "O_atoms_on_each_half": {"lower": 0, "upper": 2}, "outer_layers_of_each_relaxed_half_ending_at_its_face": {"lower": "6 Mo / 6 Mo / 6 Mo", "upper": "6 Mo / 6 Mo / 5 Mo / 2 O"}, "work_functions_of_the_parted_faces_in_r²SCAN_eV": {"lower half": 4.02, "upper half": 3.52}}}, "other_low_forms": [{"r²SCAN_energy_over_the_given_form_J_m2": 0.005, "r²SCAN_specific_resistance_fOhm_m2": 0.357}, {"r²SCAN_energy_over_the_given_form_J_m2": 0.013, "r²SCAN_specific_resistance_fOhm_m2": 0.301}], "with_copper_for_comparison": {"Cu(111) | about 3 O atoms per nm² | Cu(111)": {"specific_resistance_fOhm_m2": {"r²SCAN": 0.345, "PBEsol": 0.337, "LAK": 0.352}, "work_of_separation_J_m2": {"r²SCAN": 2.54, "PBEsol": 2.65, "RPBE": 1.66}}}, "bonds_and_charges_in_r²SCAN": {"O": {"its_atoms": {"O": {"atoms": 2, "mean_bader_charge_e": -1.19, "mean_hirshfeld_moment_muB": 0.0}}, "their_neighbours": {"O-O": {"shortest_A": 2.61}, "O-Mo": {"shortest_A": 2.02, "within_2.53_A": {"for_each_atom": 5.0, "mean_A": 2.16}}}, "the_leads'_atoms_within_its_range_of_heights": {"Mo": {"atoms": 5, "mean_bader_charge_e": -0.02, "mean_hirshfeld_moment_muB": 0.01}}, "the_leads'_atoms_that_it_touches_beyond_that_range": {"Mo": {"atoms": 10, "mean_bader_charge_e": 0.21, "mean_hirshfeld_moment_muB": 0.0}}}, "the leads' deeper relaxed planes": {"lower Mo": {"Mo": {"atoms": 13, "mean_bader_charge_e": 0.02, "mean_hirshfeld_moment_muB": -0.01}}, "upper Mo": {"Mo": {"atoms": 17, "mean_bader_charge_e": 0.01, "mean_hirshfeld_moment_muB": -0.02}}}, "net_bader_charge_e_per_nm2": {"O": -4.0}}, "notes": ["From the bottom up, the repeat's layers of atoms around the O are 6 Mo / 6 Mo / 6 Mo + 1 O / 5 Mo / 6 Mo + 1 O / 6 Mo / 6 Mo, with 1.6, 1.7, 1.5, 1.5, 1.7 and 1.6 Å between their mean heights. The plane there that the fewest bonds between the leads' atoms cross has 86% as many as in the lower crystal, counting a bond as fading from 2.81 to 3.14 Å.", "r²SCAN found moments of up to 1.1 μB in the stack, 0.9 μB in the lower half and 1.1 μB in the upper half, counting the slab's far faces. The other methods' single points lost them, so those moments may be an artefact of r²SCAN."], "structure": {"about": "The relaxed slab. Its first 18 atoms and its next 18 are perfect crystal, which the lower and the upper lead continue.", "cell_A": [[7.0454, 0.0, 0.0], [2.8182, 8.4545, 0.0], [0.0, 0.0, 34.0]], "atoms_A": [["Mo", 3.523, 3.523, 9.651], ["Mo", 6.341, 4.932, 9.651], ["Mo", 2.114, 6.341, 9.651], ["Mo", 4.932, 7.75, 9.651], ["Mo", 4.932, 0.705, 9.651], ["Mo", 0.705, 2.114, 9.651], ["Mo", 1.409, 4.227, 8.075], ["Mo", 4.227, 5.636, 8.075], ["Mo", 7.045, 7.045, 8.075], ["Mo", 0.0, 0.0, 8.075], ["Mo", 2.818, 1.409, 8.075], ["Mo", 5.636, 2.818, 8.075], ["Mo", 6.341, 4.932, 6.5], ["Mo", 2.114, 6.341, 6.5], ["Mo", 4.932, 7.75, 6.5], ["Mo", 4.932, 0.705, 6.5], ["Mo", 0.705, 2.114, 6.5], ["Mo", 3.523, 3.523, 6.5], ["Mo", 7.04, 7.049, 23.883], ["Mo", -0.005, 0.004, 23.883], ["Mo", 2.813, 1.413, 23.883], ["Mo", 5.631, 2.822, 23.883], ["Mo", 1.404, 4.231, 23.883], ["Mo", 4.222, 5.64, 23.883], ["Mo", 2.108, 6.344, 25.458], ["Mo", 4.926, 7.753, 25.458], ["Mo", 4.926, 0.708, 25.458], ["Mo", 0.699, 2.117, 25.458], ["Mo", 3.517, 3.526, 25.458], ["Mo", 6.336, 4.935, 25.458], ["Mo", 4.222, 5.64, 27.034], ["Mo", 7.04, 7.049, 27.034], ["Mo", -0.005, 0.004, 27.034], ["Mo", 2.813, 1.413, 27.034], ["Mo", 5.631, 2.822, 27.034], ["Mo", 1.404, 4.231, 27.034], ["Mo", 0.773, 2.133, 15.985], ["Mo", 3.502, 3.573, 15.984], ["Mo", 6.338, 4.933, 15.98], ["Mo", 2.13, 6.294, 15.984], ["Mo", 4.859, 7.734, 15.985], ["Mo", 2.852, 1.398, 14.432], ["Mo", 5.617, 2.778, 14.44], ["Mo", 8.443, 4.23, 14.382], ["Mo", 4.236, 5.636, 14.382], ["Mo", 7.061, 7.088, 14.44], ["Mo", 7.008, 0.014, 14.432], ["Mo", 0.71, 2.112, 12.837], ["Mo", 3.526, 3.521, 12.821], ["Mo", 6.34, 4.932, 12.845], ["Mo", 2.108, 6.344, 12.821], ["Mo", 4.924, 7.753, 12.837], ["Mo", 4.931, 0.705, 12.657], ["Mo", 5.639, 2.829, 11.223], ["Mo", 1.41, 4.228, 11.233], ["Mo", 4.225, 5.636, 11.233], ["Mo", 7.042, 7.035, 11.223], ["Mo", 0.01, -0.003, 11.23], ["Mo", 2.807, 1.413, 11.23], ["Mo", 2.856, 1.396, 17.518], ["Mo", 5.614, 2.773, 17.511], ["Mo", 8.442, 4.23, 17.572], ["Mo", 4.234, 5.637, 17.572], ["Mo", 7.062, 7.095, 17.511], ["Mo", 7.001, 0.017, 17.517], ["Mo", 4.928, 0.707, 19.324], ["Mo", 0.711, 2.115, 19.14], ["Mo", 3.524, 3.526, 19.156], ["Mo", 6.337, 4.934, 19.12], ["Mo", 9.151, 6.343, 19.156], ["Mo", 4.918, 7.754, 19.14], ["Mo", 0.006, 0.0, 20.724], ["Mo", 2.803, 1.415, 20.724], ["Mo", 5.634, 2.831, 20.732], ["Mo", 1.406, 4.23, 20.714], ["Mo", 4.222, 5.639, 20.714], ["Mo", 7.039, 7.039, 20.732], ["Mo", 4.929, 7.751, 22.309], ["Mo", 4.927, 0.708, 22.348], ["Mo", 7.743, 2.119, 22.309], ["Mo", 3.518, 3.528, 22.31], ["Mo", 6.336, 4.935, 22.302], ["Mo", 2.108, 6.342, 22.31], ["O", 4.931, 0.706, 14.68], ["O", 4.929, 0.707, 17.293]]}, "run_times": ["r²SCAN relaxation of a bulk crystal, in our DFT code (1 atoms): 10 s on 8 vCPUs (AMD EPYC).", "r²SCAN relaxation of the bulk crystals on their common plane lattice, in our DFT code (1 atoms): 15 s on 8 vCPUs (AMD EPYC).", "search for the stack's forms with the learned potentials PET-MAD-XS and PET-MAD, 4 runs (85 atoms): 1,084 to 2,175 s each on 16 vCPUs (AMD EPYC).", "r²SCAN relaxation of the stack, in our DFT code, 13 runs (84 to 86 atoms): 13 to 41 s each on one H200.", "r²SCAN single point of a strained bulk crystal, in our DFT code (1 atoms): 22 s on 8 vCPUs (AMD EPYC).", "r²SCAN relaxation of the stack, in our DFT code, 2 runs (85 to 86 atoms): 14 to 35 s each on one H100.", "r²SCAN single point, in our DFT code, 7 runs (36 to 85 atoms): 82 to 558 s each on one H200.", "r²SCAN relaxation of the stack, in our DFT code (85 atoms): 463 s on 16 vCPUs (AMD EPYC).", "r²SCAN single point, in our DFT code (85 atoms): 303 s on one H100.", "r²SCAN relaxation of the stack, in our DFT code, in which at least one calculation stopped for want of memory (85 atoms): 637 s on 16 vCPUs (AMD EPYC).", "search for the weakest cut with the learned potentials PET-MAD-XS and PET-MAD, 2 runs (85 atoms): 361 to 368 s each on 16 vCPUs (AMD EPYC).", "r²SCAN relaxation of one of the parted halves, in our DFT code, 2 runs (36 atoms): 52 s each on 16 vCPUs (AMD EPYC).", "r²SCAN relaxation of one of the parted halves, in our DFT code, 11 runs (36 to 49 atoms): 9 to 23 s each on one H200.", "r²SCAN single point, in our DFT code (36 atoms): 1,978 s on 16 vCPUs (AMD EPYC).", "PBEsol relaxation of a bulk crystal, in our DFT code (1 atoms): 8 s on 16 vCPUs (AMD EPYC).", "PBEsol single point, in our DFT code, 3 runs (36 to 85 atoms): 12 to 27 s each on one H200.", "RPBE relaxation of a bulk crystal, in our DFT code (1 atoms): 10 s on 16 vCPUs (AMD EPYC).", "RPBE single point, in our DFT code, 3 runs (36 to 85 atoms): 11 to 27 s each on one H200.", "r²SCAN transmission in our DFT code, 3 runs (169 atoms): 81 to 203 s each on one H200.", "PBEsol transmission in our DFT code (169 atoms): 75 s on one H200.", "LAK transmission in our DFT code (169 atoms): 81 s on one H200."]}